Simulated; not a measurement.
{"formula": "BaGaSnH", "space_group": "P3m1", "property": "point defect", "of": {"defect": "Ga on Sn's site"}, "method": {"name": "HSE06 supercell at one k-point, with the atoms held where r²SCAN left them after a search in PBEsol, and corrected for its size", "program": "VASP 6.6.1, with our DFT code for the band gap and the permittivities, our DFT code for the step to the valence-band top, and pydefect 0.10.1 for the correction", "known_error": "This sort of defect wasn't checked systematically, but donors' levels deeper than 0.1 eV were 0.3 eV from measured ones on average, and anion vacancies' 0.5 eV. Any check of this hybrid's levels against measurement, here or in the notes, used r²SCAN's step from the supercell's highest filled level to the valence-band top. None was repeated with the hybrid's own step, which is used here. That step is calculated in our DFT code, and is taken to be the same in VASP."}, "notes": ["Only the nearest neighbours are listed, so longer bonds may be left out.", "The remaining notes are on the crystal's structure and ground state.", "With spin–orbit coupling a gap in r²SCAN is usually too narrow, so it needn't be nearer the real one than the gap without."], "values": {"host_band_gap_eV": 0.82, "stable_charges": [0, -1], "transition_levels": [{"charges": "0/-1", "above_valence_band_eV": 0.25, "below_conduction_band_eV": 0.57}]}, "structure": {"cell": {"a": 4.561, "c": 5.387}, "sites": [["Ba", "1a", 0, 0, 0], ["Ga", "1b", "1/3", "2/3", 0.4172], ["Sn", "1c", "2/3", "1/3", 0.5419], ["H", "1b", "1/3", "2/3", 0.0985]], "relaxed_in": "r²SCAN", "starting_structure": "a calculated one from the Materials Project"}, "ground_state": {"method": "r²SCAN", "program": "our DFT code", "energy_above_hull_meV_per_atom": 0, "magnetic_order": "none"}, "notes_on_the_results": {"notes": ["Charges from +1 to −1 were calculated, in a supercell of 48 atoms whose images lie 10.6 Å apart. There, at one mean-value k-point, away from Γ, VASP relaxed nine defect structures with PBEsol, and then, with r²SCAN, the best at each charge that the defect held. A relaxation stops, often at its first step in the second functional, once it is predicted to gain under 4 meV more in the first or 8 meV in the second, and that gain is counted. One that runs out of steps may have up to 50 meV left. The size correction (after Kumagai and Oba) uses a static permittivity of 16 to 22 by axis. Across a direct gap of only 0.55 eV that permittivity may be too large, and so the correction too small.", "VASP then ran HSE06 on four of the defect's structures and on the perfect cell, with the atoms held. Those are the states that were stable in r²SCAN or might become so, and the hybrid hasn't tested any other charge. The valence-band top is the perfect cell's highest level, moved by HSE06's own step from its k-point to the true top, and the gap of 0.8 eV is HSE06's by our DFT code. These values leave out spin–orbit coupling, which narrows the ground state's gap by 0.13 eV. The step from the perfect cell's highest filled level to the valence-band top is 0.60 eV, by two HSE06 runs in our DFT code on r²SCAN's structures: the perfect supercell at its one k-point, and the crystal's own cell on a k-mesh. Having only one k-point shifts that level, usually downwards through the exact exchange, and counting the step from it cancels that error.", "As the Fermi level rises through the gap, the defect's charge goes from 0 to −1. (0/−1) lies 0.25 eV above the valence-band top and 0.57 eV below the conduction-band bottom. No positive state was found to be stable in the gap (though the crossing (+1/0) lies only 0.36 eV inside the valence band).", "Counting from the valence-band top, the study from r²SCAN's energies, in the same gap, has (0/−1) at 0.28 eV.", "At a charge of −1, it has 3 Ga at 2.56 Å and 3 Ba at 3.52 Å, where Sn had 3 Ga at 2.72 Å and 3 Ba at 3.61 Å. At a charge of 0, with one unpaired electron and 54% of the atoms' spin on one Ga, it has 3 Ga at 2.58 Å and 3 Ba at 3.71 Å, where Sn had 3 Ga at 2.72 Å and 3 Ba at 3.61 Å.", "The remaining notes are on the crystal's structure and ground state.", "At its size, the gap in r²SCAN is typically 20 to 40% too narrow, by our tests, and can be under half the real one."]}, "run_times": {"this_property": ["Our DFT code, r²SCAN single point (4 atoms, 5×5×5 k-mesh): 6 s on 4 vCPUs (Intel Xeon).", "Our DFT code, HSE06 single point (4 atoms, 144 k-points): 18 s on 16 vCPUs (Intel Xeon).", "Our DFT code, r²SCAN single point with band energies (4 atoms, 243 k-points, bands at 4 k-points): 8 s on 4 vCPUs (Intel Xeon).", "Our DFT code, r²SCAN DFPT Γ-point phonons, permittivity and Born charges with their ground state (4 atoms, 448 k-points, 1,183-point k-mesh for the density and further k-points of its own for the field's response): 34 s on 16 vCPUs (AMD EPYC).", "pydefect, finite-size charge corrections, 14 runs: 2 to 4 s each on 4 vCPUs, summing to 32 s.", "Our DFT code, HSE06 single point of the perfect supercell for the step to the valence-band top (48 atoms, 1 k-point): 30 s on 16 vCPUs (Intel Xeon).", "Our DFT code, HSE06 single point with band edges for the step to the valence-band top (4 atoms, 245 k-points): 20 s on 16 vCPUs (Intel Xeon).", "Its runs, timed or not, include those on the perfect crystal, and the semilocal search for the defect's structures."]}}